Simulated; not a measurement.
{"formula": "NiAl", "space_group": "Pm-3m", "property": "dilute substitutional solute", "of": {"solute": "Bi"}, "method": {"name": "r²SCAN supercell, relaxed in a fixed cell and corrected for its strain", "program": "dft", "known_error": "In pure non-magnetic metals, plain r²SCAN missed 22 measured heats of solution by 0.13 eV on average and up to 0.5, 32 changes of volume by 0.6 Å³ and up to 3.8, with transition metals' the worst, and 18 bindings with a vacancy by 0.07 eV and up to 0.2, and all three heats at saturation were 0.3 to 0.7 eV too high; no compound was checked."}, "notes": ["One atom of Bi took the place of one of Al or Ni in a supercell of 64 atoms that repeats every 9.9 Å, and the atoms were relaxed in the fixed cell. Each of two unlike sites was calculated.", "No site between the atoms was calculated. Each relaxation kept its starting symmetry, so a lower form with less would have been missed. Zero-point motion and the entropy of vibrations are left out."], "caution": "Some of these results are doubtful; see the notes after them.", "values": {"replaces": "Al", "heat_of_solution_from_its_element_eV": 2.62, "chemical_potential_of_the_replaced_atom_for_that_heat_from_its_element_eV": -1.14, "heat_of_solution_at_saturation_eV": 2.62, "change_of_volume_Å3_per_solute_atom": 12.7, "strongest_binding_with_a_neighbouring_vacancy_that_is_not_rare_at_that_chemical_potential_eV": 0.54, "that_vacancy_is_of": "Ni"}, "structure": {"cell": {"a": 2.863}, "sites": [["Ni", "1a", 0, 0, 0], ["Al", "1b", 0.5, 0.5, 0.5]], "relaxed_in": "r²SCAN", "starting_structure": "a measured one from the Crystallography Open Database"}, "ground_state": {"method": "r²SCAN", "program": "dft", "energy_above_hull_meV_per_atom": 0, "magnetic_order": "none"}, "notes_on_the_results": {"notes": ["Its heat of solution on Al is 2.62 eV, counted from rhombohedral Bi (space group R-3m). That is for the growth of the host that favours the solute most, with a chemical potential, counted from the element at 0 K, of −1.14 eV for Al, in equilibrium with solid Ni₅Al₃ from the Materials Project. It would be 4.98 eV on Ni, in the growth that favours each. So those differences aren't site preferences. In a growth in which the host is poorest in Al, the Bi prefers the site of Al to that of Ni by 2.99 eV. In a growth in which the host is poorest in Ni, the Bi prefers the site of Al to that of Ni by 1.75 eV. None of the compounds of Bi that were calculated would form first in that growth, so the heat at saturation is the same. The higher that is, the less dissolves.", "Relaxing moves the nearest atoms: 8 Ni by 0.11 Å outwards on average; 6 Al by 0.08 Å outwards on average. By the cell's stress and the host's bulk modulus, each atom of Bi would swell the crystal by 12.7 Å³, or 109% of a mean atom's volume. For the fixed cell's strain, 0.08 eV has been taken off its energy there. For so large a misfit, larger cells changed the heats by up to 0.2 eV in our tests. No moment was put on the solute.", "Its binding energy with a vacancy of Ni at 2.48 Å is 0.54 eV, so they attract. There the Bi, which is on Al, moves 0.20 Å towards the empty site. With other neighbours it is 0.78 eV for Al at 2.86 Å. Each is counted from the solute and the vacancy in cells of their own, with every cell corrected for its strain. A lone vacancy takes 0.83 eV on Ni and 1.60 eV on Al, in the growth for which the heat of solution is given. A kind that takes over 0.3 eV more than the cheapest is rare, and its binding doesn't count.", "The remaining notes are on the crystal's structure and ground state.", "Learned potentials relaxed some other structures of this formula and put them higher, and DFT didn't calculate them, so one may still be lower."]}, "run_times": {"this_property": ["Choice of a supercell: 3 s on 16 vCPUs (Intel Xeon).", "r²SCAN single point, 3 runs (2 atoms, 6,912 k-points): 9 to 10 s each on 4 vCPUs (Intel Xeon), summing to 28 s.", "r²SCAN single point, 12 runs: from 22 s (64 atoms, 3×3×3 k-mesh, spin-polarised) to 1.8 min (63 atoms, 6×6×6 k-mesh) on 16 vCPUs, summing to 10 min.", "r²SCAN relaxation in a fixed cell, 12 runs (3×3×3 k-mesh): from 13 s (64 atoms, 4 steps) to 66 s (63 atoms, 4 steps) on 16 vCPUs, summing to 5.9 min.", "Together these used 4.3 vCPU-hours.", "Its runs, timed or not, include those on the perfect crystal, but not any shared ones behind its elements' energies and its competing phases."]}}